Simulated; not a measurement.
{"formula": "K2Mo3As3", "space_group": "P-6m2", "property": "Bader charges", "method": {"name": "r²SCAN+rVV10, with Bader's analysis of the density", "program": "our DFT code", "known_error": "In our tests on over 100 crystals, our DFT code's and VASP's mean charges of an element differed by 0.01 e in the median, and by about 0.3 e at most, in perchlorates, where our DFT code's match a calculation with all the electrons."}, "notes": ["A Bader charge is not an oxidation state: in a salt it's usually smaller, and in an alloy it also counts how the atoms share the space.", "Our own script averages the atoms' charges, and gives any maximum of the density on a bond between two like atoms of a non-metal or metalloid to those atoms.", "Electrons between the atoms, as in an electride, count as an atom's unless the density has a maximum there."], "structure": {"cell": {"a": 10.086, "c": 4.424}, "sites": [["K", "1a", 0, 0, 0], ["K", "3k", 0.2054, 0.7946, 0.5], ["Mo", "3j", 0.7604, 0.2396, 0], ["Mo", "3k", 0.5777, 0.4223, 0.5], ["As", "3j", 0.4931, 0.5069, 0], ["As", "3k", 0.8416, 0.1584, 0.5]], "relaxed_in": "r²SCAN+rVV10", "starting_structure": "a calculated one from the Open Quantum Materials Database"}, "values": {"mean_charges_e": {"K": 0.77, "Mo": 0.53, "As": -1.04}, "mean_basin_volumes_Å3": {"K": 23.0, "Mo": 15.3, "As": 34.3}}, "ground_state": {"method": "r²SCAN+rVV10", "program": "our DFT code", "energy_above_hull_meV_per_atom": 0, "magnetic_order": "none"}, "run_times": {"this_property": ["Our DFT code, r²SCAN+rVV10 single point with Bader charges (16 atoms, 275 k-points): 22 s on 16 vCPUs (AMD EPYC)."]}}